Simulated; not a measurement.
{"formula": "NbMnNi2", "space_group": "P4/mmm", "property": "relaxed structure and formation energy", "method": {"name": "r²SCAN", "program": "dft", "known_error": "On magnetic metals in our tests, it missed measured formation enthalpies by 0.08 eV per atom and volumes by 2% on average. Its competing phases and elements may have used any of our builds. Put on one zero, their energies agreed within 0.13 meV per atom in nine of ten, but about one magnetic run in fifty ended in another state."}, "notes": ["A learned potential took the relaxation's first steps, and DFT finished it. No distortion of lower symmetry was looked for, except any that an order of spins or orbitals brings, so the crystal may be unstable against one.", "The hull is built from a list of measured and predicted phases of these elements, in the same method. Most of those were relaxed by a learned potential and then loosely by DFT, which in a few left the potential's cell as it was.", "In our tests the cohesive energies of 22 transition metals missed by 0.4 eV per atom on average, and a compound carries its elements' errors in proportion.", "The states at the Fermi level are averaged over about 0.1 eV.", "The formation energy is relative to bcc Nb, antiferromagnetic δ-Mn (lower in r²SCAN than its usual form) and ferromagnetic fcc Ni.", "Our list of phases has no other structure of this formula, so none was compared.", "r²SCAN can give a metal moments that are too large, or that the real one lacks, and can choose the wrong order."], "values": {"formation_energy_eV_per_atom": -0.155, "energy_above_hull_meV_per_atom": 101, "cohesive_energy_eV_per_atom": 4.9, "band_gap_eV": 0.0, "states_at_fermi_level_per_eV_per_atom": 0.42, "unenhanced_sommerfeld_coefficient_mJ_per_K2_per_mol_of_atoms": 0.98, "density_g_per_cm3": 8.71, "volume_Å3_per_atom": 12.64, "magnetic_order": "ferrimagnetic", "kind_of_order_is_decided_in_this_method": true, "net_moment_μB_per_formula_unit": 1.87, "dimensions_of_bonding": 3, "is_polar": false, "nearest_neighbours_Å": {"Nb–Mn": 2.59, "Ni–Ni": 2.59}, "neighbours": {"Nb": "4 Mn at 2.59 Å and 8 Ni at 2.63 Å [cuboctahedron]", "Mn": "4 Nb at 2.59 Å and 8 Ni at 2.63 Å [cuboctahedron]", "Ni": "4 Ni at 2.59 Å, 4 Nb at 2.63 Å and 4 Mn at 2.63 Å [cuboctahedron]"}, "shortest_distances_of_other_pairs_Å": {"Nb–Nb": 3.67, "Mn–Mn": 3.67}, "lowest_mixture_of_other_formulas": [{"formula": "MnNi", "space_group": "Pm-3m", "share_of_atoms": 0.5, "formation_energy_eV_per_atom": -0.292, "structure_is_from": "the Materials Project"}, {"formula": "Nb7Ni6", "space_group": "R-3m", "share_of_atoms": 0.433, "formation_energy_eV_per_atom": -0.21, "structure_is_from": "the Materials Project"}, {"formula": "NbNi3", "space_group": "Pmmn", "share_of_atoms": 0.067, "formation_energy_eV_per_atom": -0.281, "structure_is_from": "the Materials Project"}], "energy_above_that_mixture_meV_per_atom": 101}, "structure": {"cell": {"a": 3.669, "c": 3.756}, "sites": [["Nb", "1a", 0, 0, 0], ["Mn", "1c", 0.5, 0.5, 0], ["Ni", "2e", 0, 0.5, 0.5]], "relaxed_in": "r²SCAN", "before_relaxation": {"source": "a calculated one from the Alexandria database", "space_group": "P4/mmm", "cell": {"a": 3.67, "c": 3.796}, "sites": [["Nb", "1a", 0, 0, 0], ["Mn", "1c", 0.5, 0.5, 0], ["Ni", "2e", 0, 0.5, 0.5]]}}, "run_times": {"relaxation_and_ground_state": ["The learned potential PET-OMat, first guess at the structure, which DFT may not use (4 atoms): 9 s on 4 vCPUs (AMD EPYC).", "r²SCAN single point, 2 runs (4 atoms, spin-polarised): 9 s (192 k-points) and 16 s (864 k-points, light settings) on 4 vCPUs (AMD EPYC).", "r²SCAN relaxation (4 atoms, 686 k-points, spin-polarised, 7 steps): 13 s on 4 vCPUs (AMD EPYC).", "r²SCAN relaxation, 3 runs (spin-polarised): from 11 s (8 atoms, 350 k-points, 5 steps) to 18 s (4 atoms, 3,888 k-points, 6 steps) on 16 vCPUs (AMD EPYC), summing to 46 s.", "r²SCAN single point, 10 runs: from 7 s (4 atoms, 864 k-points, light settings) to 26 s (8 atoms, 968 k-points, spin-polarised) on 4 vCPUs (AMD EPYC), summing to 2.6 min.", "r²SCAN single point (16 atoms, 256 k-points, spin-polarised, light settings): 9 s on 16 vCPUs (AMD EPYC).", "r²SCAN single point with band energies (4 atoms, 3,888 k-points, bands at 370 k-points, spin-polarised): 12 s on 16 vCPUs (AMD EPYC).", "Together these used 32 vCPU-minutes."]}}